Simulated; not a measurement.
{"formula": "Ba4AsTe2Cl", "space_group": "P2/m", "property": "refractive index and optical absorption", "method": {"name": "r²SCAN+rVV10 by independent particles, moved to HSE06's gap, without excitons, local fields, phonons or spin–orbit coupling", "program": "dft", "known_error": "In our tests on 54 crystals with direct gaps over 1.2 eV, it missed the refractive index measured below the gap by 3% on average, while Abbe numbers were about a quarter too high, and absorption near the edge was often only half the measured."}, "notes": ["If p, d or f levels of Te form a band edge, spin–orbit coupling mixes them, which can brighten a weak or forbidden transition, though not one that parity forbids, and can shrink the spread between polarisations.", "The onsets share the error of HSE06's gap. In our tests on 150 semiconductors to which it gave 1 to 4 eV, HSE06 missed the measured gap by 0.3 eV on average, and was up to about 1 eV too narrow in ionic ones.", "The remaining notes are on the crystal's structure and ground state.", "Without spin–orbit coupling, a narrow gap in r²SCAN+rVV10 of a compound of Sb, Te, Hg or Tl can be too wide as well as too narrow.", "With spin–orbit coupling a gap in r²SCAN+rVV10 is usually too narrow, so it needn't be nearer the real one than the gap without."], "caution": "Some of these results are doubtful; see the notes after them.", "structure": {"cell": {"a": 8.275, "b": 4.834, "c": 8.343, "beta": 109.04}, "sites": [["Ba", "2m", 0.2402, 0, 0.7604], ["Ba", "2n", 0.2367, 0.5, 0.2319], ["As", "1a", 0, 0, 0], ["Te", "1f", 0, 0.5, 0.5], ["Te", "1g", 0.5, 0, 0.5], ["Cl", "1e", 0.5, 0.5, 0]], "relaxed_in": "r²SCAN+rVV10", "starting_structure": "a calculated one from the Alexandria database"}, "values": {"refractive_index_at_long_wavelengths": 2.43, "electronic_permittivity": 5.91, "refractive_index_at_589_nm": 2.65, "refractive_index_at_589_nm_by_polarisation": {"at 51° from a": 2.57, "along b": 2.58, "at 32° from c": 2.8}, "birefringence_at_long_wavelengths": 0.058, "birefringence_at_589_nm": 0.237, "abbe_number": null, "onset_of_direct_absorption_at_1_per_μm_eV": 1.33, "onset_above_band_gap_eV": 0.09, "onset_of_direct_absorption_at_10_per_μm_eV": 2.38, "direct_absorption_at_589_nm_per_μm": 7.5, "efficiency_of_an_ideal_solar_cell_0.5_μm_thick_by_direct_absorption_percent": 29.5}, "ground_state": {"method": "r²SCAN+rVV10", "program": "dft", "energy_above_hull_meV_per_atom": 32, "magnetic_order": "none"}, "notes_on_the_results": {"notes": ["Every transition is moved up by 0.40 eV, which makes the least direct gap 1.24 eV, as in HSE06. That is also its band gap.", "The transition across r²SCAN+rVV10's least direct gap, at Γ, is weak: its Kane energy 2|p|²/m is 0.29 eV, as a mean over polarisations. The first transition at that point whose mean Kane energy is 1 eV or more lies 1.04 eV higher.", "Some polarisation reaches 1 per μm at 1.27 eV, and at 1.64 eV all of them do, a spread of 0.37 eV. The first polarisation lies along b and the last at 17° from a, 90° apart.", "Up to 8 eV, the mean ε₂, smoothed by 0.1 eV, has a peak of 6.8 at 5.4 eV.", "Light of 589 nm lies above the direct gap, so the index there is the real part of a complex one, which we haven't tested and which can change fast with the wavelength. The mean index rises by 0.0079 from 656 to 486 nm, for an Abbe number of 210.1, which doesn't count, since the crystal absorbs at or near those wavelengths.", "Sunlight (AM1.5G) offers 38.3 mA/cm² above the band gap of 1.24 eV, of which a film 500 nm thick on a mirror, with no reflection at its front, absorbs 34.2. With only the radiative loss of a perfect absorber with that gap, a film's efficiency would be 29.5%.", "Spin–orbit coupling, which is left out, narrows the least direct gap by 0.15 eV, and may move the onsets by as much."]}, "run_times": {"this_property": ["HSE06 single point with band energies (8 atoms, 54 k-points, bands at 7 k-points): 51 s on 16 vCPUs (Intel Xeon).", "r²SCAN+rVV10 single point with independent-particle optics (8 atoms, 120 k-points, 60-point k-mesh for the optics, 121 bands, k·p interpolation between the k-points): 2.3 min on 4 vCPUs (Intel Xeon).", "r²SCAN+rVV10 single point with independent-particle optics (8 atoms, 120 k-points, 1 k-point for the optics, 35 empty bands): 89 s on 4 vCPUs (Intel Xeon).", "Together these used 29 vCPU-minutes."]}}